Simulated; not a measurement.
{"formula": "Ag4TiSe4", "space_group": "I-42m", "property": "Bader charges", "method": {"name": "r²SCAN+rVV10, with Bader's analysis of the density", "program": "our DFT code", "known_error": "In our tests on over 100 crystals, our DFT code's and VASP's mean charges of an element differed by 0.01 e in the median, and by about 0.3 e at most, in perchlorates, where our DFT code's match a calculation with all the electrons."}, "notes": ["Sites are numbered by element in the order of the structure's list, and are given only where an element's atoms differ by 0.05 e or more.", "A Bader charge is not an oxidation state: in a salt it's usually smaller, and in an alloy it also counts how the atoms share the space.", "Our own script averages the atoms' charges, and gives any maximum of the density on a bond between two like atoms of a non-metal or metalloid to those atoms.", "The remaining notes are on the crystal's structure and ground state.", "r²SCAN+rVV10 puts Cu's and Ag's filled d levels too high, so such a compound's gap is typically 0.6 to 1.1 eV too narrow, and can close."], "values": {"mean_charges_e": {"Ag": 0.32, "Ti": 1.61, "Se": -0.72}, "charges_of_unlike_sites_e": {"Ag1": 0.27, "Ag2": 0.37}, "mean_basin_volumes_Å3": {"Ag": 22.7, "Ti": 10.9, "Se": 29.2}}, "structure": {"cell": {"a": 6.206, "c": 11.346}, "sites": [["Ag", "4c", 0, 0.5, 0], ["Ag", "4e", 0, 0, 0.2792], ["Ti", "2a", 0, 0, 0], ["Se", "8i", 0.226, 0.226, 0.1256]], "relaxed_in": "r²SCAN+rVV10", "starting_structure": "a calculated one, made by putting other elements into a structure from the Materials Project or the Crystallography Open Database and relaxing it with the learned potential PET-OMat"}, "ground_state": {"method": "r²SCAN+rVV10", "program": "our DFT code", "energy_above_hull_meV_per_atom": 61, "magnetic_order": "none"}, "run_times": {"this_property": ["Our DFT code, r²SCAN+rVV10 single point with Bader charges (9 atoms, 200 k-points): 36 s on 4 vCPUs (AMD EPYC)."]}}